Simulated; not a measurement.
{"formula": "Dy4GaSbS9", "space_group": "Aea2", "property": "a lanthanide's 4f levels, the gap with them, and whether a valence holds", "method": {"name": "r²SCAN+U on the 4f shell, starting from the crystal as relaxed in r²SCAN", "program": "our DFT code", "settings": {"U": 5, "valence": 3}, "run_in": "r²SCAN+U, with Dy³⁺ and U = 5 eV", "in_general": "The crystal is recalculated, unmoved, with U on the 4f electrons, their spins usually parallel, without spin–orbit coupling or multiplets. Gaps are mostly too narrow: at U = 5 eV, EuO gets 0.3 eV in its measured cell, against 0.9 measured (Steeneken, arXiv:1203.6771), and less if relaxed without U. Trivalent ions' 4f levels lie too low against anions' states (empty ones by 1.5–2.5 eV in four oxides), widening Ce³⁺'s gaps. Our DFT code or VASP gives the states and their weights on the 4f shell, and our own scripts steer the shell to its valence and read the levels from those weights.", "caveats": ["This method tends to put a trivalent ion's 4f levels too low against an anion's states. At U = 5 eV, measured gaps put that error at 1.5 to 2.5 eV for the empty levels of four oxides. Filled levels seem at least as far off, and the error may be different beside other anions.", "The U of 5 eV was chosen here among published values, partly by the measured gaps of the lanthanides' sesquioxides, which may have included this crystal.", "Our PAW files hold the 4f electrons of Dy in the core, as those of a trivalent ion, so its 4f moments and levels are left out unless a method treats that shell by name."]}, "notes": ["Which orbitals are filled was chosen by a search in PBEsol+U, which doesn't prove that no filling is lower."], "values": {"band_gap_with_the_4f_electrons_by_r²SCAN+U_in_eV": 2.5, "position_of_the_highest_filled_4f_level_by_r²SCAN+U_in_eV": -3.7, "position_of_the_lowest_empty_4f_level_by_r²SCAN+U_in_eV": 2.6, "whether_the_4f_shell_keeps_its_valence_in_r²SCAN+U": true}, "structure": {"cell": {"a": 13.488, "b": 13.842, "c": 14.099}, "sites": [["Dy", "8b", 0.0995, 0.1716, 0], ["Dy", "8b", 0.1039, 0.1093, 0.4534], ["Dy", "8b", 0.1865, 0.1659, 0.719], ["Dy", "8b", 0.1883, 0.3902, 0.4919], ["Ga", "8b", 0.0903, 0.3947, 0.2272], ["Sb", "8b", 0.1141, 0.4204, 0.7634], ["S", "4a", 0, 0, 0.0081], ["S", "4a", 0, 0, 0.6341], ["S", "8b", 0.014, 0.1928, 0.8197], ["S", "8b", 0.0695, 0.254, 0.575], ["S", "8b", 0.0819, 0.0945, 0.257], ["S", "8b", 0.0996, 0.4093, 0.9366], ["S", "8b", 0.1886, 0.3005, 0.1322], ["S", "8b", 0.1968, 0.4866, 0.316], ["S", "8b", 0.2442, 0.2321, 0.3873], ["S", "8b", 0.2464, 0.0578, 0.0713]], "relaxed_in": "r²SCAN", "starting_structure": "a measured one from the Crystallography Open Database"}, "notes_on_the_results": {"notes": ["4f levels: our DFT code calculated the crystal again in r²SCAN+U, with U − J = 5 eV on Dy's 4f electrons, which are in the valence, without spin–orbit coupling and without moving an atom. It started Dy as Dy³⁺, 4f⁹, with all 4f spins parallel.", "The shell keeps that count. Its empty orbitals take 0.05 electrons more, by mixing with the neighbours' states.", "The highest filled 4f level is centred 3.7 eV below the top of the filled states that are less than half 4f, and the lowest empty one 2.6 eV above that top. This method tends to put a trivalent ion's 4f levels too low against an anion's states. At U = 5 eV, measured gaps put that error at 1.5 to 2.5 eV for the empty levels of four oxides. Filled levels seem at least as far off, and the error may be different beside other anions.", "Band gap with the 4f electrons: 2.50 eV, from states that are 0% 4f to states that are 91% 4f.", "The spin moment on Dy is 5.01 μB, and the net spin moment 20.00 μB per formula unit. By Hund's rules the free ion has an orbital moment too, which is left out here, and which adds to the spin, for J = 15/2 and gJ = 10.00 μB."]}, "run_times": {"this_calculation": ["Our DFT code, r²SCAN+U ground state and band edges, after a search of 4f occupations in PBEsol+U (60 atoms, 4 k-points, spin-polarised): 39 min on 32 vCPUs (AMD EPYC)."]}}